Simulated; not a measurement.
{"formula": "SrLa2MgRu", "space_group": "P4/mmm", "property": "relaxed structure and formation energy", "method": {"name": "r²SCAN", "program": "dft", "known_error": "On alloys and other crystals with few anions or none in our tests, it missed measured formation enthalpies by 0.05 eV per atom and volumes by 1.5% on average. Its competing phases and elements may have used any of our builds. Put on one zero, their energies agreed within 0.13 meV per atom in nine of ten, but about one magnetic run in fifty ended in another state."}, "notes": ["A learned potential took the relaxation's first steps, and DFT finished it. No distortion of lower symmetry was looked for, except any that an order of spins or orbitals brings, so the crystal may be unstable against one.", "The hull is built from a list of measured and predicted phases of these elements, in the same method. Most of those were relaxed by a learned potential and then loosely by DFT, which in a few left the potential's cell as it was.", "In our tests the cohesive energies of 22 transition metals missed by 0.4 eV per atom on average, and a compound carries its elements' errors in proportion.", "The states at the Fermi level are averaged over about 0.1 eV.", "Our list of phases has no other structure of this formula, so none was compared."], "structure": {"cell": {"a": 5.436, "c": 5.626}, "sites": [["Sr", "1a", 0, 0, 0], ["La", "2e", 0, 0.5, 0.5], ["Mg", "1c", 0.5, 0.5, 0], ["Ru", "1d", 0.5, 0.5, 0.5]], "relaxed_in": "r²SCAN", "before_relaxation": {"source": "a calculated one from the Alexandria database", "space_group": "P4/mmm", "cell": {"a": 5.466, "c": 5.589}, "sites": [["Sr", "1a", 0, 0, 0], ["La", "2e", 0, 0.5, 0.5], ["Mg", "1c", 0.5, 0.5, 0], ["Ru", "1d", 0.5, 0.5, 0.5]]}}, "values": {"formation_energy_eV_per_atom": -0.147, "energy_above_hull_meV_per_atom": 78, "cohesive_energy_eV_per_atom": 3.68, "band_gap_eV": 0.0, "states_at_fermi_level_per_eV_per_atom": 0.64, "unenhanced_sommerfeld_coefficient_mJ_per_K2_per_mol_of_atoms": 1.51, "density_g_per_cm3": 4.9, "volume_Å3_per_atom": 33.25, "magnetic_order": "none", "dimensions_of_bonding": 3, "is_polar": false, "nearest_neighbours_Å": {"La–Ru": 2.72, "Mg–Ru": 2.81, "Sr–Mg": 3.84}, "neighbours": {"Sr": "4 Mg at 3.84 Å and 8 La at 3.91 Å [cuboctahedron]", "La": "2 Ru at 2.72 Å (180° apart), 4 La at 3.84 Å, 4 Sr at 3.91 Å and 4 Mg at 3.91 Å", "Mg": "2 Ru at 2.81 Å (180° apart) and 4 Sr at 3.84 Å", "Ru": "4 La at 2.72 Å and 2 Mg at 2.81 Å"}, "lowest_mixture_of_other_formulas": [{"formula": "La2Ru", "space_group": "Pnma", "share_of_atoms": 0.6, "formation_energy_eV_per_atom": -0.319, "structure_is_from": "OQMD"}, {"formula": "SrMg2", "space_group": "P6_3/mmc", "share_of_atoms": 0.3, "formation_energy_eV_per_atom": -0.111, "structure_is_from": "the Materials Project"}, {"formula": "Sr", "share_of_atoms": 0.1}], "energy_above_that_mixture_meV_per_atom": 78}, "notes_on_the_results": {"notes": ["The formation energy is relative to fcc Sr (ferromagnetic in r²SCAN, unlike the real metal; the moments lower that metal by about 8 meV per Sr atom), double hcp La, hcp Mg and hcp Ru.", "No lower state came from starting with parallel spins."]}, "run_times": {"relaxation_and_ground_state": ["The learned potential PET-MAD, first guess at the structure, which DFT may not use (5 atoms): 18 s on 4 vCPUs (AMD EPYC).", "r²SCAN single point, 5 runs (5 atoms): from 6 s (200 k-points, light settings) to 12 s (588 k-points) on 4 vCPUs (AMD EPYC), summing to 47 s.", "r²SCAN relaxation (5 atoms, 250 k-points, 5 steps): 14 s on 4 vCPUs (AMD EPYC).", "r²SCAN single point with band energies (5 atoms, 250 k-points, bands at 128 k-points): 17 s on 4 vCPUs (AMD EPYC).", "Together these used 6.4 vCPU-minutes."]}}